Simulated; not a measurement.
{"series": "MoN* → Mo* + N*, on the clean faces of conductors", "what_changes": "the face", "about": "These values are gathered from the members' own records, and the series may have further members that aren't given here. A pair of members is compared in the methods that have both. The methods disagree on it if two put it in opposite orders, each by more than any stated margin, and it's otherwise too close to tell if one is within that margin. Signs are counted likewise. A percentage is null where the mean size is within the margin. Agreement between methods doesn't show that they're right.", "quantities": [{"quantity": "the reaction's energy, in eV", "methods_and_checks": ["Plane-wave PAW DFT. rev-vdW-DF2 made the structures and vibrations, from starts that learned potentials proposed, and r²SCAN+rVV10, optB88-vdW and RPBE are single points on those structures. optB88-vdW is close kin to rev-vdW-DF2, so their agreement shows little, and RPBE has no dispersion, so it binds large fragments too weakly. A star marks what is adsorbed. Each fragment is alone in its cell on a clean face, where a film that grows is crowded and rough. Energies are electronic, with no zero-point energy unless they say so. Against 9 binding energies of H, O and small molecules on Ru, Rh and Ir, derived from measurements, the mean absolute error was 0.33 eV (29% of the mean size) in rev-vdW-DF2, 0.49 (43%) in r²SCAN+rVV10, 0.33 (29%) in optB88-vdW and 0.29 (25%) in RPBE. In rev-vdW-DF2, all of them were too strong. RPBE's error is mostly that of NH₃ and two alkanes, which it binds too weakly or not at all. In rev-vdW-DF2, 7 differences between them of over 0.2 eV (0.61 on average) were 25% off, and 100% had the right sign. So rev-vdW-DF2 missed our pass mark (0.2 eV and 25%, with differences under 50% off and 85% right in sign). Trends between faces are barely tested. No measured case had a halogen, a precursor or a large ligand, or was on Mo or a compound. In all 26 whole reactions that were checked against tabulated enthalpies (of metal halides, carbonyls and RuO₄), all four methods put the way from the gaseous precursor to the film too far uphill, by a mean 1.6 to 1.9 eV a molecule (47% to 57% of the mean size). Their spread doesn't show this error, and how it's shared among the steps is unknown."], "members": [{"member": "Mo(110)", "rev-vdW-DF2": 0.04, "r²SCAN+rVV10": 0.01, "optB88-vdW": 0.0, "RPBE": -0.03}, {"member": "Mo(111)", "rev-vdW-DF2": -0.32, "r²SCAN+rVV10": -0.26, "optB88-vdW": -0.28, "RPBE": -0.19}, {"member": "β-Mo₂N(001)", "rev-vdW-DF2": 0.24, "r²SCAN+rVV10": 0.42, "optB88-vdW": 0.26, "RPBE": 0.34}], "agreement": {"margin": 0.05, "all methods but RPBE": {"on_each_member's_sign": {"agree": 2, "disagree": 0, "too_close_to_tell": 1}, "on_each_pair's_order": {"agree": 3, "disagree": 0}}, "all methods": {"on_each_member's_sign": {"agree": 2, "disagree": 0, "too_close_to_tell": 1}, "on_each_pair's_order": {"agree": 3, "disagree": 0}}, "r²SCAN+rVV10 against rev-vdW-DF2": {"on_each_member's_sign": {"agree": 2, "disagree": 0, "too_close_to_tell": 1}, "on_each_pair's_order": {"agree": 3, "disagree": 0}, "mean_difference": 0.07, "mean_absolute_difference_as_percent_of_the_mean_size": 45.0, "mean_absolute_difference_in_changes_between_members_as_percent_of_their_mean_size": 37.5}, "optB88-vdW against rev-vdW-DF2": {"on_each_member's_sign": {"agree": 2, "disagree": 0, "too_close_to_tell": 1}, "on_each_pair's_order": {"agree": 3, "disagree": 0}, "mean_difference": 0.00667, "mean_absolute_difference_as_percent_of_the_mean_size": 16.7, "mean_absolute_difference_in_changes_between_members_as_percent_of_their_mean_size": 14.3}, "RPBE against rev-vdW-DF2": {"on_each_member's_sign": {"agree": 2, "disagree": 0, "too_close_to_tell": 1}, "on_each_pair's_order": {"agree": 3, "disagree": 0}, "mean_difference": 0.0533, "mean_absolute_difference_as_percent_of_the_mean_size": 50.0, "mean_absolute_difference_in_changes_between_members_as_percent_of_their_mean_size": 35.7}}}, {"quantity": "the barrier, as the rise from the reactants to the highest of them, the top and the products, in eV", "methods_and_checks": ["Plane-wave PAW DFT. rev-vdW-DF2 made the structures and vibrations, from starts that learned potentials proposed, and r²SCAN+rVV10, optB88-vdW and RPBE are single points on those structures. optB88-vdW is close kin to rev-vdW-DF2, so their agreement shows little, and RPBE has no dispersion, so it binds large fragments too weakly. A star marks what is adsorbed. Each fragment is alone in its cell on a clean face, where a film that grows is crowded and rough. Energies are electronic, with no zero-point energy unless they say so. Against 15 barriers of small molecules on Ru, Rh, Ir and NiAl, derived from measurements (three are those of functionals that match molecular beams, one of them RPBE), the mean absolute error was 0.41 eV (46% of the mean size) in rev-vdW-DF2, 0.50 (55%) in r²SCAN+rVV10, 0.35 (39%) in optB88-vdW and 0.16 (18%) in RPBE. On average rev-vdW-DF2 put the 7 from the gas 0.56 eV (77%) too low, the 5 splittings on the surface 0.29 eV (31%) too low and the 3 recombinations 0.28 eV (22%) too high. In rev-vdW-DF2, 29 differences between them of over 0.2 eV (0.87 on average) were 58% off, and 86% had the right sign. So rev-vdW-DF2 missed our pass mark (0.2 eV and 25%, with differences under 50% off and 85% right in sign). RPBE met it. Trends between faces are barely tested. No measured case had a halogen, a precursor or a large ligand, or was on Mo or a silicide. In all 26 whole reactions that were checked against tabulated enthalpies (of metal halides, carbonyls and RuO₄), all four methods put the way from the gaseous precursor to the film too far uphill, by a mean 1.6 to 1.9 eV a molecule (47% to 57% of the mean size). Their spread doesn't show this error, and how it's shared among the steps is unknown."], "members": [{"member": "Mo(110)", "rev-vdW-DF2": 0.52, "r²SCAN+rVV10": 0.5, "optB88-vdW": 0.49, "RPBE": 0.49}, {"member": "Mo(111)", "rev-vdW-DF2": 0.79, "r²SCAN+rVV10": 0.87, "optB88-vdW": 0.78, "RPBE": 0.8}, {"member": "β-Mo₂N(001)", "note": "On a rigid slab the saddle has no imaginary mode, so its lowest one is left out of the rates. ", "rev-vdW-DF2": 1.04, "r²SCAN+rVV10": 1.03, "optB88-vdW": 1.06, "RPBE": 1.15}], "agreement": {"margin": 0.05, "all methods but RPBE": {"on_each_member's_sign": {"agree": 3, "disagree": 0}, "on_each_pair's_order": {"agree": 3, "disagree": 0}}, "all methods": {"on_each_member's_sign": {"agree": 3, "disagree": 0}, "on_each_pair's_order": {"agree": 3, "disagree": 0}}, "r²SCAN+rVV10 against rev-vdW-DF2": {"on_each_member's_sign": {"agree": 3, "disagree": 0}, "on_each_pair's_order": {"agree": 3, "disagree": 0}, "mean_difference": 0.0167, "mean_absolute_difference_as_percent_of_the_mean_size": 4.7, "mean_absolute_difference_in_changes_between_members_as_percent_of_their_mean_size": 19.2}, "optB88-vdW against rev-vdW-DF2": {"on_each_member's_sign": {"agree": 3, "disagree": 0}, "on_each_pair's_order": {"agree": 3, "disagree": 0}, "mean_difference": -0.00667, "mean_absolute_difference_as_percent_of_the_mean_size": 2.6, "mean_absolute_difference_in_changes_between_members_as_percent_of_their_mean_size": 9.6}, "RPBE against rev-vdW-DF2": {"on_each_member's_sign": {"agree": 3, "disagree": 0}, "on_each_pair's_order": {"agree": 3, "disagree": 0}, "mean_difference": 0.03, "mean_absolute_difference_as_percent_of_the_mean_size": 6.4, "mean_absolute_difference_in_changes_between_members_as_percent_of_their_mean_size": 26.9}}}]}